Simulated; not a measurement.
{"material": "amorphous Sb₄₂Ge₂₂Se₃₆", "nominal_atomic_percent": {"Ge": 22.0, "Sb": 42.0, "Se": 36.0}, "how_its_cells_were_made": "A learned potential (a NEP) cooled 6 melts of about 100 atoms (starting temperature 1200 K) at 0.7 K/ps, under 0.3 GPa, and another, PET-MAD, annealed them. VASP, in r²SCAN+rVV10 without spin, then relaxed each glass's atoms and volume at 0 K. The melts were cooled under a load, which was chosen to bring six trial glasses near their measured densities. So fast a quench leaves more disorder than a real glass has, and the composition may really crystallise or unmix.", "cell": "Number 3 of 6. One cell's values scatter about the glass's.", "atoms_in_the_cell": {"Ge": 22, "Sb": 42, "Se": 36}, "structure": {"method": "A learned potential's quench, last relaxed in r²SCAN+rVV10 by our DFT code.", "cubic_cell_side_angstrom": 14.296, "positions_angstrom": {"Ge": [[7.14, 11.82, 4.19], [4.72, 12.81, 6.49], [2.98, 8.7, 0.69], [10.1, 13.29, 2.58], [9.91, 8.27, 0.43], [4.45, 9.3, 4.85], [11.6, 8.74, 11.34], [2.35, 5.69, 11.61], [10.18, 2.8, 7.77], [3.59, 12.6, 11.07], [7.04, 0.34, 0.82], [7.69, 5.02, 7.17], [1.04, 3.77, 3.12], [6.22, 0.28, 12.8], [10.75, 13.58, 8.06], [8.08, 2.17, 2.15], [11.64, 3.2, 2.27], [1.38, 11.24, 1.99], [0.12, 11.43, 13.09], [3.31, 3.24, 0.1], [4.51, 5.85, 8.35], [4.22, 1.76, 12.59]], "Sb": [[9.71, 7.86, 5.42], [12.96, 9.17, 3.75], [11.96, 10.4, 6.2], [1.07, 11.61, 5.11], [0.6, 5.87, 1.53], [0.75, 5.33, 6.75], [6.56, 10.45, 11.91], [12.47, 10.87, 10.0], [7.21, 3.55, 13.15], [10.09, 1.4, 3.7], [13.9, 2.96, 10.1], [7.46, 0.21, 10.41], [6.89, 10.06, 2.02], [1.77, 11.24, 7.84], [12.8, 6.4, 4.74], [3.95, 9.06, 9.28], [3.21, 6.69, 2.39], [2.27, 4.33, 9.25], [1.01, 4.24, 13.47], [13.79, 0.07, 1.75], [13.29, 6.72, 11.97], [10.36, 5.62, 3.3], [11.72, 13.29, 12.21], [3.58, 1.79, 8.76], [2.28, 0.65, 11.09], [9.28, 2.19, 11.5], [8.49, 5.94, 11.71], [0.09, 13.53, 8.29], [13.9, 9.33, 8.01], [11.95, 5.15, 9.99], [12.65, 2.05, 14.16], [11.71, 0.85, 10.06], [6.28, 7.43, 9.74], [9.83, 11.15, 8.83], [8.98, 12.26, 11.39], [12.54, 13.28, 6.07], [5.15, 5.07, 0.8], [1.58, 1.14, 6.74], [13.58, 2.83, 7.2], [4.63, 1.24, 3.86], [5.51, 11.52, 9.44], [4.82, 6.26, 12.4]], "Se": [[0.64, 9.33, 0.4], [1.16, 7.56, 10.72], [1.3, 13.19, 0.14], [10.96, 9.89, 13.35], [6.25, 3.2, 3.31], [8.88, 0.67, 7.52], [11.54, 6.73, 1.16], [5.2, 3.43, 11.17], [8.48, 4.06, 9.24], [1.81, 11.03, 11.33], [13.45, 2.61, 3.97], [9.22, 3.96, 5.71], [6.21, 10.7, 6.16], [10.86, 4.83, 12.36], [1.21, 9.04, 4.4], [11.58, 6.81, 6.97], [9.8, 7.97, 10.07], [7.9, 7.39, 13.89], [5.47, 4.29, 6.79], [4.91, 14.11, 1.73], [4.04, 8.7, 12.87], [7.69, 7.4, 7.05], [12.06, 12.37, 1.56], [3.77, 10.68, 1.71], [5.03, 12.34, 13.11], [3.62, 7.72, 6.93], [3.36, 12.59, 4.41], [9.45, 9.55, 2.37], [8.41, 12.67, 0.94], [2.44, 4.36, 5.0], [9.5, 12.07, 4.61], [2.31, 2.03, 1.98], [10.34, 0.81, 13.7], [6.53, 14.04, 5.11], [6.24, 8.12, 3.63], [9.03, 3.91, 0.89]]}}, "density": {"method": "The volume that VASP's r²SCAN+rVV10 gave after the learned potential's quench.", "known_error": "It was about 4% under the measured density in 32 chalcogenide glasses and films.", "g_per_cm3": 5.43}, "thermal_conductivity": {"method": "Calculated by the harmonic theory of Allen and Feldman, in r²SCAN+rVV10 without spin, by our plane-wave PAW DFT code. That relaxed the cell's atoms again at its volume, to 0.003 eV/Å, and found its force constants by perturbation theory, at 300 eV and Γ. They were interpolated to 4×4×4 wavevectors. The long-ranged forces of the Born charges are left out in this cell, where the filled and empty levels at that k-point, which may be a defect's, lie within 0.5 eV, and the levels there are smeared by 0.05 eV. A mode's diffusivity sums its couplings to the others by the heat flux, and we gave that sum's delta function a Gaussian's standard deviation of 0.36 meV, which is four spacings of the lower half of the modes. The modes have Bose–Einstein statistics, and the structure is frozen at every temperature. Anharmonicity, the long free paths of sound waves, any electrons' heat and a film's interfaces are left out.", "known_error": "It usually reads low, and it failed its check on changes. For about 35 chalcogenide glasses and films at room temperature, it gave a median of about 0.75 of the measured value, and 0.6 to 1.15 for eight in ten. Most bulk selenides read about 0.7, as did Ge₂Sb₂Te₅, the best-measured film, while one laboratory's films and two Te-rich glasses mostly read high. It followed the changes among bulk Ge–Ga–Se glasses, but among like tellurides it did worse than assuming none. Other temperatures are unchecked, and many such glasses soften or crystallise below 600 K.", "at_300_k_w_per_m_k": 0.164, "along_x_y_and_z_at_300_k_w_per_m_k": [0.18, 0.17, 0.144], "by_temperature_w_per_m_k": {"100 K": 0.152, "150 K": 0.16, "200 K": 0.162, "250 K": 0.164, "300 K": 0.164, "400 K": 0.165, "500 K": 0.166, "600 K": 0.166}}, "run_times": ["r²SCAN+rVV10 relaxation, perturbation theory and Allen–Feldman sums in our DFT code (100 atoms): 1,002 s on 16 vCPUs (AMD EPYC)."]}